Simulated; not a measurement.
{"series": "Crystals in P6_3/mcm with 6 Pb and 4+6 X in the primitive cell: Hall coefficients", "what_changes": "the element X, and at times its site or the structure's type", "about": "These values are gathered from the members' own records, and the series may have further members that aren't given here. A pair of members is compared in the methods that have both. The methods disagree on it if two put it in opposite orders, each by more than any stated margin, and it's otherwise too close to tell if one is within that margin. Signs are counted likewise. A percentage is null where the mean size is within the margin. Agreement between methods doesn't show that they're right.", "quantities": [{"quantity": "the mean weak-field Hall coefficient at 295 K, for equal mean free paths, in 1e-10 m³/C", "methods_and_checks": ["Plane-wave PAW DFT, on perfect crystals at zero pressure, some of which may really be disordered, or stable only at another pressure or temperature. The main method is r²SCAN. Every method takes the main one's 0 K lattice. The transport is semiclassical, and the scattering isn't calculated: all states are assumed to have equal paths. The mean is a third of the Hall tensor's trace, and is negative for electrons. Our Hall coefficients missed their lab check, which was fixed beforehand for equal paths. In 15 nonmagnetic compounds at room temperature, two of them silicides and none an aluminide, the main method's differed from the measured ones by a median 59%, with one sign wrong, and 5 of 14 elements' signs were wrong too. For equal times the compounds' differed by 57%, with no sign wrong. With the phonons' own scattering they differed by 39%, with no sign wrong, in the 14 that gave a value. Most of the measurements are of films or were read off figures, and three doubtful ones were left out. Other studies of three of our worst misses, which we looked for only afterwards, differ from those used by up to tenfold and lie nearer to ours, so these figures may overstate our errors up to twofold."], "members": [{"member": "Ca5Pb3 (P6_3/mcm)", "note": "In HSE06 the program warned of a possible lower state, with a gap or unpaired spins, though true metals can get that warning too. None was searched for. In r²SCAN its ρλ differs 4.2-fold between directions, so a polycrystal's Hall coefficient can lie far from this mean. In r²SCAN with spin–orbit coupling the Hall tensor's terms change sharply with energy, which our row of energies may not resolve, so at 295 K it may be 10% off or more.", "r²SCAN": -12.1, "PBEsol": -9.24, "LAK": -10.6, "HSE06": -12.8, "r²SCAN with spin–orbit coupling": -7.85}, {"member": "Zr5Pb3 (P6_3/mcm)", "note": "In HSE06 the program warned of a possible lower state, with a gap or unpaired spins, though true metals can get that warning too. None was searched for. For a field along at least one axis, the Hall coefficient's sign depends on the scattering. In r²SCAN its bands' parts of the mean Hall coefficient for equal paths nearly cancel, so unequal scattering could change even its sign.", "r²SCAN": 0.641, "PBEsol": 0.604, "LAK": 0.424, "HSE06": 1.82, "r²SCAN with spin–orbit coupling": 0.917}, {"member": "Lu5Pb3 (P6_3/mcm)", "note": "In HSE06 the program warned of a possible lower state, with a gap or unpaired spins, though true metals can get that warning too. None was searched for. In PBEsol, LAK and HSE06 the Hall tensor's terms change sharply with energy, which our row of energies may not resolve, so at 295 K it may be 10% off or more.", "r²SCAN": -5.24, "PBEsol": -7.94, "LAK": -5.07, "HSE06": -6.0, "r²SCAN with spin–orbit coupling": -11.1}], "agreement": {"margin": 0.05, "all methods": {"on_each_member's_sign": {"agree": 3, "disagree": 0}, "on_each_pair's_order": {"agree": 2, "disagree": 1}}, "PBEsol against r²SCAN": {"on_each_member's_sign": {"agree": 3, "disagree": 0}, "on_each_pair's_order": {"agree": 3, "disagree": 0}, "mean_difference": 0.041, "mean_absolute_difference_as_percent_of_the_mean_size": 31.1, "mean_absolute_difference_in_changes_between_members_as_percent_of_their_mean_size": 43.6}, "LAK against r²SCAN": {"on_each_member's_sign": {"agree": 3, "disagree": 0}, "on_each_pair's_order": {"agree": 3, "disagree": 0}, "mean_difference": 0.484, "mean_absolute_difference_as_percent_of_the_mean_size": 10.5, "mean_absolute_difference_in_changes_between_members_as_percent_of_their_mean_size": 13.5}, "HSE06 against r²SCAN": {"on_each_member's_sign": {"agree": 3, "disagree": 0}, "on_each_pair's_order": {"agree": 3, "disagree": 0}, "mean_difference": -0.0937, "mean_absolute_difference_as_percent_of_the_mean_size": 14.7, "mean_absolute_difference_in_changes_between_members_as_percent_of_their_mean_size": 15.2}, "r²SCAN with spin–orbit coupling against r²SCAN": {"on_each_member's_sign": {"agree": 3, "disagree": 0}, "on_each_pair's_order": {"agree": 2, "disagree": 1}, "mean_difference": -0.445, "mean_absolute_difference_as_percent_of_the_mean_size": 57.8, "mean_absolute_difference_in_changes_between_members_as_percent_of_their_mean_size": 79.4}}}, {"quantity": "the mean weak-field Hall coefficient at 295 K, for equal relaxation times, in 1e-10 m³/C", "methods_and_checks": ["Plane-wave PAW DFT, on perfect crystals at zero pressure, some of which may really be disordered, or stable only at another pressure or temperature. The main method is r²SCAN. Every method takes the main one's 0 K lattice. The transport is semiclassical, and the scattering isn't calculated: all states are assumed to have equal times. The mean is a third of the Hall tensor's trace, and is negative for electrons. Our Hall coefficients missed their lab check, which was fixed beforehand for equal paths. In 15 nonmagnetic compounds at room temperature, two of them silicides and none an aluminide, the main method's differed from the measured ones by a median 59%, with one sign wrong, and 5 of 14 elements' signs were wrong too. For equal times the compounds' differed by 57%, with no sign wrong. With the phonons' own scattering they differed by 39%, with no sign wrong, in the 14 that gave a value. Most of the measurements are of films or were read off figures, and three doubtful ones were left out. Other studies of three of our worst misses, which we looked for only afterwards, differ from those used by up to tenfold and lie nearer to ours, so these figures may overstate our errors up to twofold."], "members": [{"member": "Ca5Pb3 (P6_3/mcm)", "note": "In HSE06 the program warned of a possible lower state, with a gap or unpaired spins, though true metals can get that warning too. None was searched for. In r²SCAN its ρλ differs 4.2-fold between directions, so a polycrystal's Hall coefficient can lie far from this mean. In r²SCAN with spin–orbit coupling the Hall tensor's terms change sharply with energy, which our row of energies may not resolve, so at 295 K it may be 10% off or more.", "r²SCAN": -11.8, "PBEsol": -10.8, "LAK": -9.93, "HSE06": -9.84, "r²SCAN with spin–orbit coupling": -10.1}, {"member": "Zr5Pb3 (P6_3/mcm)", "note": "In HSE06 the program warned of a possible lower state, with a gap or unpaired spins, though true metals can get that warning too. None was searched for. For a field along at least one axis, the Hall coefficient's sign depends on the scattering. In r²SCAN its bands' parts of the mean Hall coefficient for equal paths nearly cancel, so unequal scattering could change even its sign.", "r²SCAN": 4.89, "PBEsol": 5.2, "LAK": 4.8, "HSE06": 6.48, "r²SCAN with spin–orbit coupling": 5.52}, {"member": "Lu5Pb3 (P6_3/mcm)", "note": "In HSE06 the program warned of a possible lower state, with a gap or unpaired spins, though true metals can get that warning too. None was searched for. In PBEsol, LAK and HSE06 the Hall tensor's terms change sharply with energy, which our row of energies may not resolve, so at 295 K it may be 10% off or more.", "r²SCAN": -11.5, "PBEsol": -18.1, "LAK": -9.96, "HSE06": -12.2, "r²SCAN with spin–orbit coupling": -19.2}], "agreement": {"margin": 0.05, "all methods": {"on_each_member's_sign": {"agree": 3, "disagree": 0}, "on_each_pair's_order": {"agree": 2, "disagree": 1}}, "PBEsol against r²SCAN": {"on_each_member's_sign": {"agree": 3, "disagree": 0}, "on_each_pair's_order": {"agree": 2, "disagree": 1}, "mean_difference": -1.76, "mean_absolute_difference_as_percent_of_the_mean_size": 28.1, "mean_absolute_difference_in_changes_between_members_as_percent_of_their_mean_size": 45.5}, "LAK against r²SCAN": {"on_each_member's_sign": {"agree": 3, "disagree": 0}, "on_each_pair's_order": {"agree": 2, "disagree": 0, "too_close_to_tell": 1}, "mean_difference": 1.11, "mean_absolute_difference_as_percent_of_the_mean_size": 12.4, "mean_absolute_difference_in_changes_between_members_as_percent_of_their_mean_size": 11.7}, "HSE06 against r²SCAN": {"on_each_member's_sign": {"agree": 3, "disagree": 0}, "on_each_pair's_order": {"agree": 2, "disagree": 1}, "mean_difference": 0.95, "mean_absolute_difference_as_percent_of_the_mean_size": 15.1, "mean_absolute_difference_in_changes_between_members_as_percent_of_their_mean_size": 15.9}, "r²SCAN with spin–orbit coupling against r²SCAN": {"on_each_member's_sign": {"agree": 3, "disagree": 0}, "on_each_pair's_order": {"agree": 2, "disagree": 1}, "mean_difference": -1.79, "mean_absolute_difference_as_percent_of_the_mean_size": 35.6, "mean_absolute_difference_in_changes_between_members_as_percent_of_their_mean_size": 56.3}}}, {"quantity": "the transverse magnetoresistance at 295 K, in 10 T and for a path of 10 nm, in %", "methods_and_checks": ["Plane-wave PAW DFT, on perfect crystals at zero pressure, some of which may really be disordered, or stable only at another pressure or temperature. The main method is r²SCAN. Every method takes the main one's 0 K lattice. The transport is semiclassical, and the scattering isn't calculated: all states are assumed to have equal paths. It's a mean over three axes at right angles, and has no lab check."], "members": [{"member": "Ca5Pb3 (P6_3/mcm)", "note": "In HSE06 the program warned of a possible lower state, with a gap or unpaired spins, though true metals can get that warning too. None was searched for.", "r²SCAN": 2.7, "PBEsol": 3.1, "LAK": 2.9, "HSE06": 2.6, "r²SCAN with spin–orbit coupling": 2.9}, {"member": "Zr5Pb3 (P6_3/mcm)", "note": "In HSE06 the program warned of a possible lower state, with a gap or unpaired spins, though true metals can get that warning too. None was searched for.", "r²SCAN": 2.3, "PBEsol": 2.4, "LAK": 2.2, "HSE06": 1.9, "r²SCAN with spin–orbit coupling": 2.2}, {"member": "Lu5Pb3 (P6_3/mcm)", "note": "In HSE06 the program warned of a possible lower state, with a gap or unpaired spins, though true metals can get that warning too. None was searched for.", "r²SCAN": 2.8, "PBEsol": 3.0, "LAK": 3.2, "HSE06": 2.9, "r²SCAN with spin–orbit coupling": 2.2}], "agreement": {"margin": 0.01, "all methods": {"on_each_member's_sign": {"agree": 3, "disagree": 0}, "on_each_pair's_order": {"agree": 1, "disagree": 1, "too_close_to_tell": 1}}, "PBEsol against r²SCAN": {"on_each_member's_sign": {"agree": 3, "disagree": 0}, "on_each_pair's_order": {"agree": 2, "disagree": 1}, "mean_difference": 0.233, "mean_absolute_difference_as_percent_of_the_mean_size": 9.0, "mean_absolute_difference_in_changes_between_members_as_percent_of_their_mean_size": 60.0}, "LAK against r²SCAN": {"on_each_member's_sign": {"agree": 3, "disagree": 0}, "on_each_pair's_order": {"agree": 3, "disagree": 0}, "mean_difference": 0.167, "mean_absolute_difference_as_percent_of_the_mean_size": 9.0, "mean_absolute_difference_in_changes_between_members_as_percent_of_their_mean_size": 100.0}, "HSE06 against r²SCAN": {"on_each_member's_sign": {"agree": 3, "disagree": 0}, "on_each_pair's_order": {"agree": 3, "disagree": 0}, "mean_difference": -0.133, "mean_absolute_difference_as_percent_of_the_mean_size": 7.7, "mean_absolute_difference_in_changes_between_members_as_percent_of_their_mean_size": 100.0}, "r²SCAN with spin–orbit coupling against r²SCAN": {"on_each_member's_sign": {"agree": 3, "disagree": 0}, "on_each_pair's_order": {"agree": 1, "disagree": 1, "too_close_to_tell": 1}, "mean_difference": -0.167, "mean_absolute_difference_as_percent_of_the_mean_size": 11.5, "mean_absolute_difference_in_changes_between_members_as_percent_of_their_mean_size": 160.0}}}]}